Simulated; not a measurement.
{"formula": "Li2Sr8B20O36(B2O5)(OH)2", "space_group": "P-1", "property": "effective masses", "method": {"name": "r²SCAN without spin–orbit coupling or phonons, as the bare bands' conductivity masses, averaged over each edge's carriers at 300 K", "program": "The DFT code and BoltzTraP2 26.3.1", "known_error": "We have no test on bands as narrow as its holes', whose masses depend strongly on the functional, and whose real carriers often hop as small polarons, while in our tests the electrons' masses of 12 semiconductors were 8% off HSE06's."}, "notes": ["A carrier's mass is the harmonic mean over directions.", "The distance to the next band is the least at one k-point, among the states within 0.1 eV of the edge.", "A density-of-states mass gives the effective density of states at 300 K, and can lie under the conductivity mass where a band isn't parabolic.", "Values are capped at 50 mₑ. A heavier mass is only rough, and the interpolation's noise can make it far too light.", "Coordinates of k are in the reciprocal axes of the conventional cell.", "The remaining notes are on the crystal's structure and ground state.", "The gap in r²SCAN is typically 20 to 30% too narrow, by our tests."], "structure": {"cell": {"a": 6.483, "b": 8.463, "c": 14.874, "alpha": 101.26, "beta": 93.97, "gamma": 90.54}, "sites": [["Li", "2i", 0.3527, 0.6848, 0.974], ["Sr", "2i", 0.0405, 0.5989, 0.7681], ["Sr", "2i", 0.1195, 0.0727, 0.7202], ["Sr", "2i", 0.3556, 0.0251, 0.1186], ["Sr", "2i", 0.4874, 0.619, 0.3954], ["H", "2i", 0.431, 0.0114, 0.5604], ["B", "2i", 0.0394, 0.6806, 0.0775], ["B", "2i", 0.0601, 0.3193, 0.5614], ["B", "2i", 0.1207, 0.9327, 0.9253], ["B", "2i", 0.1585, 0.2355, 0.3965], ["B", "2i", 0.2081, 0.7073, 0.5639], ["B", "2i", 0.2358, 0.3441, 0.0412], ["B", "2i", 0.3237, 0.3528, 0.8792], ["B", "2i", 0.3605, 0.7328, 0.1966], ["B", "2i", 0.3686, 0.9916, 0.3268], ["B", "2i", 0.464, 0.4469, 0.19], ["B", "2i", 0.4724, 0.2752, 0.3198], ["O", "1a", 0, 0, 0], ["O", "2i", 0.0247, 0.3431, 0.0164], ["O", "2i", 0.0274, 0.9106, 0.8393], ["O", "2i", 0.0714, 0.7517, 0.6288], ["O", "2i", 0.0964, 0.3232, 0.8575], ["O", "2i", 0.1198, 0.3447, 0.6504], ["O", "2i", 0.1506, 0.6939, 0.4709], ["O", "2i", 0.1997, 0.3102, 0.495], ["O", "2i", 0.206, 0.0671, 0.3808], ["O", "2i", 0.2439, 0.7076, 0.0989], ["O", "2i", 0.2625, 0.3259, 0.3385], ["O", "2i", 0.2692, 0.866, 0.2539], ["O", "2i", 0.2976, 0.335, 0.1296], ["O", "2i", 0.3188, 0.896, 0.9474], ["O", "2i", 0.3489, 0.5863, 0.2318], ["O", "2i", 0.372, 0.5136, 0.865], ["O", "2i", 0.3727, 0.343, 0.9771], ["O", "2i", 0.4081, 0.6751, 0.5837], ["O", "2i", 0.4281, 0.2266, 0.8212], ["O", "2i", 0.4378, 0.6319, 0.7403], ["O", "2i", 0.4768, 0.0879, 0.6151], ["O", "2i", 0.489, 0.1049, 0.2866]], "relaxed_in": "r²SCAN", "starting_structure": "a calculated one from the Materials Project"}, "values": {"electron_mass_mₑ": 1.0, "electron_masses_by_direction_mₑ": {"at 7° from b": 0.63, "at 7° from a": 0.97, "normal to the ab plane": 3.6}, "electron_density_of_states_mass_mₑ": 1.1, "effective_density_of_conduction_states_at_300_K_per_cm3": 2.7e+19, "conduction_bottom_at": "Γ", "distance_to_the_next_conduction_band_eV": 0.77, "hole_mass_mₑ": "over 50", "hole_masses_by_direction_mₑ": {"along a": "over 50", "at 2° from b": "over 50", "at 2° from the normal to the ab plane": "over 50"}, "hole_density_of_states_mass_mₑ": 18, "effective_density_of_valence_states_at_300_K_per_cm3": 1.9e+21, "valence_top_at": "near k = (0.25, −0.07, 0.1)", "distance_to_the_next_valence_band_eV": 0.35}, "ground_state": {"method": "r²SCAN", "program": "dft", "energy_above_hull_meV_per_atom": 0, "magnetic_order": "none"}, "notes_on_the_results": {"notes": ["Holes, whose edge lies at a point near k = (0.25, −0.07, 0.1): 61 mₑ along a, 3700 at 2° from b and 24000 at 2° from the normal to the ab plane, with a harmonic mean of 180. Their density-of-states mass, with all bands and valleys, is 18.2 mₑ. At the edge's own wavevector, the next band lies 0.49 eV lower. Among the states within 0.1 eV of the edge, that vertical distance falls to about 0.35 eV."]}, "run_times": {"this_property": ["r²SCAN single point with band energies, 6 runs (77 atoms, 12 k-points): from 11 s (bands at 1 k-point) to 3.5 min (bands at 320 k-points) on 16 vCPUs (AMD EPYC), summing to 11 min.", "BoltzTraP2, band interpolation and Boltzmann transport (77 atoms, 3 bands, 426 irreducible k-points): 4 s on 4 vCPUs (AMD EPYC).", "Together these used 2.9 vCPU-hours."]}}